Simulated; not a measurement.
{"formula": "CaSbF6", "space_group": "R-3", "property": "effective masses", "method": {"name": "r²SCAN without spin–orbit coupling or phonons, as the bare bands' conductivity masses, averaged over each edge's carriers at 300 K", "program": "The DFT code and BoltzTraP2 26.3.1"}, "notes": ["A carrier's mass is the harmonic mean over directions.", "The distance to the next band is the least at one k-point, among the states within 0.1 eV of the edge.", "The masses are averaged over magnetic domains.", "The moments are held in their order, which a real crystal may have lost at 300 K. Another order, even of nearly the same energy, can halve or double a heavy mass.", "The remaining notes are on the crystal's structure and ground state.", "r²SCAN can choose the wrong magnetic order, or give one to a crystal that really has none."], "caution": "Some of these results are doubtful; see the notes after them.", "structure": {"cell": {"a": 5.684, "c": 15.035}, "sites": [["Ca", "3a", 0, 0, 0], ["Sb", "3b", 0, 0, 0.5], ["F", "18f", 0.0186, 0.4059, 0.2453]], "relaxed_in": "r²SCAN", "starting_structure": "a calculated one from the Materials Project"}, "values": {"electron_mass_mₑ": 5.5, "electron_masses_by_direction_mₑ": {"in the ab plane": 5.7, "along c": 5.2}, "electron_density_of_states_mass_mₑ": 3.7, "effective_density_of_conduction_states_at_300_K_per_cm3": 1.8e+20, "distance_to_the_next_conduction_band_of_its_spin_eV": 4.2, "hole_mass_mₑ": 18, "hole_masses_by_direction_mₑ": {"in the ab plane": 23, "along c": 13}, "hole_density_of_states_mass_mₑ": 18, "effective_density_of_valence_states_at_300_K_per_cm3": 1.9e+21, "distance_to_the_next_valence_band_of_its_spin_eV": "over 3"}, "ground_state": {"method": "r²SCAN", "program": "dft", "energy_above_hull_meV_per_atom": 155, "magnetic_order": "antiferromagnetic"}, "notes_on_the_results": {"notes": ["Holes: 23.3 mₑ in the ab plane and 12.8 along c, with a harmonic mean of 18.3. Their density-of-states mass, with all bands and valleys, is 18.0 mₑ. At the edge's own wavevector, the next band of its spin lies 4.46 eV lower. Among the states within 0.1 eV of the edge, that vertical distance falls to about 4.31 eV.", "The gap of these bands, 0.62 eV, is well under HSE06's, 1.54, so their edges may be other states than the real ones, or have other shapes.", "The magnetic cell is twice as large as the crystal's primitive cell. That folds the bands, so the next band can be the same one, brought from another wavevector.", "The remaining notes are on the crystal's structure and ground state.", "Where a spin is spread over several atoms, as here, the gap in r²SCAN was typically about half of HSE06's in our tests.", "By the formula's charges, its Sb has a partly filled s shell, so in the real crystal those ions may split into two valences, and have no moments. In our tests the lowest forms of BaBiO₃, SrBiO₃ and BiO₂ had two Bi sites and no moments."], "on_the_method": {"known_error": "We have no test on magnets or on bands as narrow as its electrons' and holes', whose masses depend strongly on the functional, and whose real carriers often hop as small polarons."}}, "run_times": {"this_property": ["r²SCAN single point with band energies, 5 runs (16 atoms, 200 k-points, spin-polarised): from 28 s (bands at 1 k-point) to 75 s (bands at 309 k-points) on 16 vCPUs (AMD EPYC), summing to 4.2 min.", "BoltzTraP2, band interpolation and Boltzmann transport (16 atoms, 4 bands, 369 irreducible k-points): 4 s on 4 vCPUs (AMD EPYC).", "Together these used 68 vCPU-minutes."]}}